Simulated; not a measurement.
{"formula": "Zn2NpO2(PO4)2", "space_group": "C2/m", "property": "band gap", "method": {"name": "HSE06, without phonons or spin–orbit coupling", "program": "dft", "known_error": "We have no test on such magnets, and in our tests on four magnetic dioxides of actinides HSE06 missed the measured gap by 0.3 eV on average."}, "notes": ["The least direct gap is taken within one spin.", "Spin–orbit coupling, which is left out, splits a partly filled f shell, and may change this gap markedly.", "Coordinates of k are in the reciprocal axes of the conventional cell.", "The remaining notes are on the crystal's structure and ground state.", "A partly filled 5f shell has several states in r²SCAN, and a calculation can end in one that is up to 0.1 eV per atom above the lowest, with another gap and another ranking of the magnetic orders.", "The ground state's moments on neptunium are the spins alone, without the orbital moments that spin–orbit coupling brings. The real moments on neptunium, and their order, may be quite different, or they may vanish.", "r²SCAN puts the filled 5f levels of neptunium too high and the empty ones too low, so the real gap may be much wider than r²SCAN's, as it was by 1.5 to 2 eV in our tests of three dioxides.", "r²SCAN can choose the wrong magnetic order, or give one to a crystal that really has none."], "caution": "The crystal's structure or ground state is in some doubt; see the notes after the results.", "structure": {"cell": {"a": 13.918, "b": 5.69, "c": 5.13, "beta": 110.52}, "sites": [["Zn", "4e", 0.25, 0.25, 0], ["Np", "2a", 0, 0, 0], ["P", "4i", 0.3656, 0, 0.6136], ["O", "4i", 0.1187, 0, 0.9166], ["O", "4i", 0.2863, 0, 0.7616], ["O", "4i", 0.3116, 0, 0.2959], ["O", "8j", 0.0673, 0.2792, 0.304]], "relaxed_in": "r²SCAN", "starting_structure": "a guess, made by putting other elements into another crystal's structure, and relaxing or resizing it with learned potentials"}, "values": {"band_gap_eV": 3.27, "gap_type": "indirect", "valence_top_at": "Γ", "conduction_bottom_at": "zone-boundary point k = (0.5, 0.5, 0)", "least_direct_gap_eV": 3.44, "least_direct_gap_at": "Γ", "band_gap_with_spin_orbit_eV": null}, "ground_state": {"method": "r²SCAN", "program": "dft", "energy_above_hull_meV_per_atom": 0, "band_gap_eV": 1.63, "band_gap_with_spin_orbit_eV": 1.32, "magnetic_order": "ferromagnetic", "kind_of_order_is_decided_in_this_method": false}, "notes_on_the_results": {"notes": ["Both edges belong to the majority spin.", "HSE06 with spin–orbit coupling isn't set up here for magnets. The change that the coupling makes in r²SCAN would leave a gap of 2.96 eV, but what it does to this partly filled shell there needn't hold in HSE06.", "The remaining notes are on the crystal's structure and ground state.", "The crystal's relaxation began in space group C2 with 15 atoms in the primitive cell, and ended within 0.03 Å of the higher symmetry of space group C2/m.", "The magnetic order is undecided, since the lowest states are too close to rank with confidence.", "The gap depends on the order: in r²SCAN and on the same k-points, another state, with opposed spins and no net moment, has a gap that is 0.13 eV wider."]}, "run_times": {"this_property": ["HSE06 single point with band energies, 2 runs (15 atoms, 48 k-points, bands at 3 k-points, spin-polarised): 3.2 to 3.7 min each on 16 vCPUs (AMD EPYC).", "PBEsol+U single point, 2 runs (15 atoms, 15 k-points, spin-polarised): 11 to 23 s each on 4 vCPUs.", "PBEsol+U search for the lowest filling of the orbitals (15 atoms, 15 k-points, spin-polarised, light settings): 24 s on 4 vCPUs (AMD EPYC).", "Together these used 1.9 vCPU-hours."]}}